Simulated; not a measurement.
{"series": "Selective deposition: a layer of Et₂S₂ [diethyl disulfide] on each surface", "what_changes": "the surface", "about": "These values are gathered from the members' own records, and the series may have further members that aren't given here. A pair of members is compared in the methods that have both. The methods disagree on it if two put it in opposite orders, each by more than any stated margin, and it's otherwise too close to tell if one is within that margin. Signs are counted likewise. A percentage is null where the mean size is within the margin. Agreement between methods doesn't show that they're right.", "quantities": [{"quantity": "the energy of adding the first molecule, in eV", "methods_and_checks": [{"for": ["amorphous HfO₂ with 6.7 OH per nm²"], "about": "Plane-wave PAW DFT on slabs in the DFT code, with no zero-point terms. Learned potentials proposed the packings, r²SCAN+rVV10 relaxed them, and any other method is a single point on those. Each energy is that of its own equation, and the full layer is by our own criterion. A lower packing may exist. This method's transition states missed our check against measurements: r²SCAN+rVV10 put 18 of 19, mostly of small molecules on silicon and metals, lower against the gas than experiments do, and was off by 0.38 eV on average (76% of their mean size, or 3.7 decades in a rate at 250 °C), and rev-vdW-DF2 by 0.30 eV (59%). A second check judged r²SCAN+rVV10's mean errors by pass marks that we fixed beforehand. Its measurements are mostly of small molecules, and its desorptions mostly of weakly bound ones, near 200 K. The 55 free-energy barriers to desorption from metals were 22% off, mostly too high, which passes, but is no better than guessing one value for all (rev-vdW-DF2 was 30% off, mostly too low, and misses). Without Au and Ag r²SCAN+rVV10's error is 32%, which would miss. The 31 on bare oxides and graphite were 18% off, which passes (rev-vdW-DF2 was 29% off, and misses). The 20 prefactors of desorption were 1.5 decades off, mostly too high, which only just passes, but is no better than guessing one value for all. The 16 free-energy barriers to a first reaction on metals were 26% off, mostly too low, which misses (rev-vdW-DF2 was 26% off, mostly too low, and misses). The 14 free-energy barriers to a layer's decomposition on metals were 51% off, mostly too high, which misses, and is no better than guessing one value for all (rev-vdW-DF2 was 50% off, and misses). The worst was four times too high, in a perfect layer that left its fragments no free site, and 3 more layers gave no value. The 10 chances that a precursor reacts at a collision were 4.2 decades off, too high in 8, which misses, and is no better than guessing one value for all (rev-vdW-DF2 was 4.0 decades off, too high in 8, and misses). About half of those references are our estimates from the dose that saturates a face, whereas the calculation is for its best site. The 12 chances that H₂ or CH₄ reacts at a collision with a metal were 1.6 decades off, too high in 12, which passes (rev-vdW-DF2 was 1.0 decades off, too high in 10, and passes). The 43 full layers' densities were 27% off, which misses. On metals the outcome was right for 42 of 43 molecules that react on heating, and 18 of 27 that leave whole, which misses. Another 5 of its slowest cases hadn't ended. No rate was checked for a precursor of Mo, Ru or Hf, on a native oxide, or for any precursor on a layer. These are calculated steps on ideal slabs, and no forecast of whether or where a film grows, even where the methods agree. A rule that we built on such steps called 22 of 50 published cases of selective deposition rightly (44%), where always saying “no selectivity” gets 25."}, {"for": ["bare Cu(111)", "bare Mo(110)", "bare Ru(0001)", "bare TiN(100)", "bare W(110)"], "about": "Plane-wave PAW DFT on slabs in the DFT code, with no zero-point terms. Learned potentials proposed the packings, r²SCAN+rVV10 relaxed them, and any other method is a single point on those. Each energy is that of its own equation, and the full layer is by our own criterion. A lower packing may exist. This method's transition states missed our check against measurements: r²SCAN+rVV10 put 18 of 19, mostly of small molecules on silicon and metals, lower against the gas than experiments do, and was off by 0.38 eV on average (76% of their mean size, or 3.7 decades in a rate at 250 °C), and rev-vdW-DF2 by 0.30 eV (59%). A second check judged r²SCAN+rVV10's mean errors by pass marks that we fixed beforehand. Its measurements are mostly of small molecules, and its desorptions mostly of weakly bound ones, near 200 K. The 55 free-energy barriers to desorption from metals were 22% off, mostly too high, which passes, but is no better than guessing one value for all (rev-vdW-DF2 was 30% off, mostly too low, and misses). Without Au and Ag r²SCAN+rVV10's error is 32%, which would miss. The 31 on bare oxides and graphite were 18% off, which passes (rev-vdW-DF2 was 29% off, and misses). The 20 prefactors of desorption were 1.5 decades off, mostly too high, which only just passes, but is no better than guessing one value for all. The 16 free-energy barriers to a first reaction on metals were 26% off, mostly too low, which misses (rev-vdW-DF2 was 26% off, mostly too low, and misses). The 14 free-energy barriers to a layer's decomposition on metals were 51% off, mostly too high, which misses, and is no better than guessing one value for all (rev-vdW-DF2 was 50% off, and misses). The worst was four times too high, in a perfect layer that left its fragments no free site, and 3 more layers gave no value. The 10 chances that a precursor reacts at a collision were 4.2 decades off, too high in 8, which misses, and is no better than guessing one value for all (rev-vdW-DF2 was 4.0 decades off, too high in 8, and misses). About half of those references are our estimates from the dose that saturates a face, whereas the calculation is for its best site. The 12 chances that H₂ or CH₄ reacts at a collision with a metal were 1.6 decades off, too high in 12, which passes (rev-vdW-DF2 was 1.0 decades off, too high in 10, and passes). The 43 full layers' densities were 27% off, which misses. On metals the outcome was right for 42 of 43 molecules that react on heating, and 18 of 27 that leave whole, which misses. Another 5 of its slowest cases hadn't ended. No rate was checked for a precursor of Mo, Ru or Hf, on a native oxide, or for any precursor on a layer. The agreement is also counted without RPBE, for lack of a dispersion term. These are calculated steps on ideal slabs, and no forecast of whether or where a film grows, even where the methods agree. A rule that we built on such steps called 22 of 50 published cases of selective deposition rightly (44%), where always saying “no selectivity” gets 25."}], "members": [{"member": "amorphous HfO₂ with 6.7 OH per nm²", "note": "Et₂S₂ → Et₂S₂*, up to 0.8 per nm². Its own record lists a doubt.", "r²SCAN+rVV10": -1.25, "rev-vdW-DF2": -1.08, "optB88-vdW": -1.36, "HSE06-D3(BJ)": -1.46, "ωB97M-V": -1.33}, {"member": "bare Cu(111)", "note": "Et₂S₂ → 2 C₂H₅S*, up to 2.7 per nm².", "r²SCAN+rVV10": -2.93, "rev-vdW-DF2": -2.27, "optB88-vdW": -2.3, "RPBE": -0.79}, {"member": "bare Mo(110)", "note": "Et₂S₂ → 2 C₂H₅S*, up to 2.6 per nm².", "r²SCAN+rVV10": -5.86, "rev-vdW-DF2": -5.36, "optB88-vdW": -5.26, "RPBE": -3.93}, {"member": "bare Ru(0001)", "note": "Et₂S₂ → 2 C₂H₅S*, up to 2.5 per nm².", "r²SCAN+rVV10": -5.54, "rev-vdW-DF2": -4.97, "optB88-vdW": -4.79, "RPBE": -3.45}, {"member": "bare TiN(100)", "note": "Et₂S₂ → 2 C₂H₅S*, up to 2.8 per nm². Its own record lists a doubt.", "r²SCAN+rVV10": -2.97, "rev-vdW-DF2": -2.53, "optB88-vdW": -2.76, "RPBE": -1.18}, {"member": "bare W(110)", "note": "Et₂S₂ → 2 C₂H₅S*, up to 2.7 per nm².", "r²SCAN+rVV10": -5.58, "rev-vdW-DF2": -5.04, "optB88-vdW": -4.94, "RPBE": -3.64}], "agreement": {"margin": 0.03, "all methods but RPBE": {"on_each_member's_sign": {"agree": 6, "disagree": 0}, "on_each_pair's_order": {"agree": 15, "disagree": 0}}, "all methods": {"on_each_member's_sign": {"agree": 6, "disagree": 0}, "on_each_pair's_order": {"agree": 15, "disagree": 0}}, "rev-vdW-DF2 against r²SCAN+rVV10": {"on_each_member's_sign": {"agree": 6, "disagree": 0}, "on_each_pair's_order": {"agree": 15, "disagree": 0}, "mean_difference": 0.48, "mean_absolute_difference_as_percent_of_the_mean_size": 11.9, "mean_absolute_difference_in_changes_between_members_as_percent_of_their_mean_size": 8.6}, "optB88-vdW against r²SCAN+rVV10": {"on_each_member's_sign": {"agree": 6, "disagree": 0}, "on_each_pair's_order": {"agree": 15, "disagree": 0}, "mean_difference": 0.453, "mean_absolute_difference_as_percent_of_the_mean_size": 12.2, "mean_absolute_difference_in_changes_between_members_as_percent_of_their_mean_size": 16.7}, "RPBE against r²SCAN+rVV10": {"on_each_member's_sign": {"agree": 5, "disagree": 0}, "on_each_pair's_order": {"agree": 10, "disagree": 0}, "mean_difference": 1.98, "mean_absolute_difference_as_percent_of_the_mean_size": 43.2, "mean_absolute_difference_in_changes_between_members_as_percent_of_their_mean_size": 10.2}}}, {"quantity": "the mean energy of adding a molecule, up to the full layer, in eV", "methods_and_checks": [{"for": ["amorphous HfO₂ with 6.7 OH per nm²"], "about": "Plane-wave PAW DFT on slabs in the DFT code, with no zero-point terms. Learned potentials proposed the packings, r²SCAN+rVV10 relaxed them, and any other method is a single point on those. Each energy is that of its own equation, and the full layer is by our own criterion. A lower packing may exist. This method's transition states missed our check against measurements: r²SCAN+rVV10 put 18 of 19, mostly of small molecules on silicon and metals, lower against the gas than experiments do, and was off by 0.38 eV on average (76% of their mean size, or 3.7 decades in a rate at 250 °C), and rev-vdW-DF2 by 0.30 eV (59%). A second check judged r²SCAN+rVV10's mean errors by pass marks that we fixed beforehand. Its measurements are mostly of small molecules, and its desorptions mostly of weakly bound ones, near 200 K. The 55 free-energy barriers to desorption from metals were 22% off, mostly too high, which passes, but is no better than guessing one value for all (rev-vdW-DF2 was 30% off, mostly too low, and misses). Without Au and Ag r²SCAN+rVV10's error is 32%, which would miss. The 31 on bare oxides and graphite were 18% off, which passes (rev-vdW-DF2 was 29% off, and misses). The 20 prefactors of desorption were 1.5 decades off, mostly too high, which only just passes, but is no better than guessing one value for all. The 16 free-energy barriers to a first reaction on metals were 26% off, mostly too low, which misses (rev-vdW-DF2 was 26% off, mostly too low, and misses). The 14 free-energy barriers to a layer's decomposition on metals were 51% off, mostly too high, which misses, and is no better than guessing one value for all (rev-vdW-DF2 was 50% off, and misses). The worst was four times too high, in a perfect layer that left its fragments no free site, and 3 more layers gave no value. The 10 chances that a precursor reacts at a collision were 4.2 decades off, too high in 8, which misses, and is no better than guessing one value for all (rev-vdW-DF2 was 4.0 decades off, too high in 8, and misses). About half of those references are our estimates from the dose that saturates a face, whereas the calculation is for its best site. The 12 chances that H₂ or CH₄ reacts at a collision with a metal were 1.6 decades off, too high in 12, which passes (rev-vdW-DF2 was 1.0 decades off, too high in 10, and passes). The 43 full layers' densities were 27% off, which misses. On metals the outcome was right for 42 of 43 molecules that react on heating, and 18 of 27 that leave whole, which misses. Another 5 of its slowest cases hadn't ended. No rate was checked for a precursor of Mo, Ru or Hf, on a native oxide, or for any precursor on a layer. These are calculated steps on ideal slabs, and no forecast of whether or where a film grows, even where the methods agree. A rule that we built on such steps called 22 of 50 published cases of selective deposition rightly (44%), where always saying “no selectivity” gets 25."}, {"for": ["bare Cu(111)", "bare Mo(110)", "bare Ru(0001)", "bare TiN(100)", "bare W(110)"], "about": "Plane-wave PAW DFT on slabs in the DFT code, with no zero-point terms. Learned potentials proposed the packings, r²SCAN+rVV10 relaxed them, and any other method is a single point on those. Each energy is that of its own equation, and the full layer is by our own criterion. A lower packing may exist. This method's transition states missed our check against measurements: r²SCAN+rVV10 put 18 of 19, mostly of small molecules on silicon and metals, lower against the gas than experiments do, and was off by 0.38 eV on average (76% of their mean size, or 3.7 decades in a rate at 250 °C), and rev-vdW-DF2 by 0.30 eV (59%). A second check judged r²SCAN+rVV10's mean errors by pass marks that we fixed beforehand. Its measurements are mostly of small molecules, and its desorptions mostly of weakly bound ones, near 200 K. The 55 free-energy barriers to desorption from metals were 22% off, mostly too high, which passes, but is no better than guessing one value for all (rev-vdW-DF2 was 30% off, mostly too low, and misses). Without Au and Ag r²SCAN+rVV10's error is 32%, which would miss. The 31 on bare oxides and graphite were 18% off, which passes (rev-vdW-DF2 was 29% off, and misses). The 20 prefactors of desorption were 1.5 decades off, mostly too high, which only just passes, but is no better than guessing one value for all. The 16 free-energy barriers to a first reaction on metals were 26% off, mostly too low, which misses (rev-vdW-DF2 was 26% off, mostly too low, and misses). The 14 free-energy barriers to a layer's decomposition on metals were 51% off, mostly too high, which misses, and is no better than guessing one value for all (rev-vdW-DF2 was 50% off, and misses). The worst was four times too high, in a perfect layer that left its fragments no free site, and 3 more layers gave no value. The 10 chances that a precursor reacts at a collision were 4.2 decades off, too high in 8, which misses, and is no better than guessing one value for all (rev-vdW-DF2 was 4.0 decades off, too high in 8, and misses). About half of those references are our estimates from the dose that saturates a face, whereas the calculation is for its best site. The 12 chances that H₂ or CH₄ reacts at a collision with a metal were 1.6 decades off, too high in 12, which passes (rev-vdW-DF2 was 1.0 decades off, too high in 10, and passes). The 43 full layers' densities were 27% off, which misses. On metals the outcome was right for 42 of 43 molecules that react on heating, and 18 of 27 that leave whole, which misses. Another 5 of its slowest cases hadn't ended. No rate was checked for a precursor of Mo, Ru or Hf, on a native oxide, or for any precursor on a layer. The agreement is also counted without RPBE, for lack of a dispersion term. These are calculated steps on ideal slabs, and no forecast of whether or where a film grows, even where the methods agree. A rule that we built on such steps called 22 of 50 published cases of selective deposition rightly (44%), where always saying “no selectivity” gets 25."}], "members": [{"member": "amorphous HfO₂ with 6.7 OH per nm²", "note": "Et₂S₂ → Et₂S₂*, up to 0.8 per nm². Its own record lists a doubt.", "r²SCAN+rVV10": -1.25, "rev-vdW-DF2": -1.08, "optB88-vdW": -1.36, "HSE06-D3(BJ)": -1.46, "ωB97M-V": -1.33}, {"member": "bare Cu(111)", "note": "Et₂S₂ → 2 C₂H₅S*, up to 2.7 per nm².", "r²SCAN+rVV10": -2.92, "rev-vdW-DF2": -2.33, "optB88-vdW": -2.4, "RPBE": -0.56}, {"member": "bare Mo(110)", "note": "Et₂S₂ → 2 C₂H₅S*, up to 2.6 per nm².", "r²SCAN+rVV10": -5.43, "rev-vdW-DF2": -4.99, "optB88-vdW": -4.98, "RPBE": -3.26}, {"member": "bare Ru(0001)", "note": "Et₂S₂ → 2 C₂H₅S*, up to 2.5 per nm².", "r²SCAN+rVV10": -4.99, "rev-vdW-DF2": -4.46, "optB88-vdW": -4.36, "RPBE": -2.49}, {"member": "bare TiN(100)", "note": "Et₂S₂ → 2 C₂H₅S*, up to 2.8 per nm². Its own record lists a doubt.", "r²SCAN+rVV10": -2.77, "rev-vdW-DF2": -2.41, "optB88-vdW": -2.7, "RPBE": -0.67}, {"member": "bare W(110)", "note": "Et₂S₂ → 2 C₂H₅S*, up to 2.7 per nm².", "r²SCAN+rVV10": -5.18, "rev-vdW-DF2": -4.72, "optB88-vdW": -4.71, "RPBE": -2.93}], "agreement": {"margin": 0.03, "all methods but RPBE": {"on_each_member's_sign": {"agree": 6, "disagree": 0}, "on_each_pair's_order": {"agree": 14, "disagree": 1}}, "all methods": {"on_each_member's_sign": {"agree": 6, "disagree": 0}, "on_each_pair's_order": {"agree": 14, "disagree": 1}}, "rev-vdW-DF2 against r²SCAN+rVV10": {"on_each_member's_sign": {"agree": 6, "disagree": 0}, "on_each_pair's_order": {"agree": 14, "disagree": 1}, "mean_difference": 0.425, "mean_absolute_difference_as_percent_of_the_mean_size": 11.3, "mean_absolute_difference_in_changes_between_members_as_percent_of_their_mean_size": 8.7}, "optB88-vdW against r²SCAN+rVV10": {"on_each_member's_sign": {"agree": 6, "disagree": 0}, "on_each_pair's_order": {"agree": 14, "disagree": 1}, "mean_difference": 0.338, "mean_absolute_difference_as_percent_of_the_mean_size": 10.0, "mean_absolute_difference_in_changes_between_members_as_percent_of_their_mean_size": 16.8}, "RPBE against r²SCAN+rVV10": {"on_each_member's_sign": {"agree": 5, "disagree": 0}, "on_each_pair's_order": {"agree": 9, "disagree": 1}, "mean_difference": 2.28, "mean_absolute_difference_as_percent_of_the_mean_size": 53.5, "mean_absolute_difference_in_changes_between_members_as_percent_of_their_mean_size": 13.1}}}]}